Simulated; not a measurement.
{"formula": "Rb2Pb2PaS6", "space_group": "C2/m", "property": "electric field gradients and quadrupole couplings", "method": {"name": "r²SCAN+rVV10", "program": "dft", "known_error": "In our tests on 74 crystals, 83 quadrupole couplings of various elements lay typically 10% from the measured ones, and within 25% four times in five, though small ones can be far off."}, "notes": ["The gradients are for atoms at rest. Vzz is the tensor's principal value of largest size. A coupling is the size of eQVzz/h, for the isotope's tabulated quadrupole moment Q (Stone, IAEA, INDC(NDS)-0833, 2021). A site's number counts its element's sites in the structure's order.", "Spin–orbit coupling is left out, which can move the gradients at and beside Pb and Pa. In our tests it moved some heavy elements' by next to nothing, and Bi's in Bi₂Se₃ by over half.", "We haven't compared a gradient at Pb with measurement, so the known error doesn't cover it.", "The remaining notes are on the crystal's structure and ground state.", "Few compounds of Pa have been made, so a missing competing phase is likelier than usual."], "caution": "Some of these results are doubtful; see the notes after them.", "structure": {"cell": {"a": 7.173, "b": 12.143, "c": 8.131, "beta": 107.76}, "sites": [["Rb", "4g", 0, 0.1766, 0], ["Pb", "4h", 0, 0.3333, 0.5], ["Pa", "2c", 0, 0, 0.5], ["S", "4i", 0.2345, 0, 0.3035], ["S", "8j", 0.223, 0.155, 0.6964]], "relaxed_in": "r²SCAN+rVV10", "starting_structure": "a calculated one from the Alexandria database"}, "values": {"sites": {"Rb": {"Vzz_1e21_V_per_m2": -4.82, "asymmetry": 0.41, "Vzz_axis": "at 46° to its shortest bond (to S)", "isotope": "87Rb", "quadrupole_coupling_size_MHz": 15.6, "highest_NQR_line_MHz": 7.99}, "Pb": {"Vzz_1e21_V_per_m2": 3.98, "asymmetry": 0.03}, "Pa": {"Vzz_1e21_V_per_m2": null}, "S1": {"Vzz_1e21_V_per_m2": -5.38, "asymmetry": 0.16, "isotope": "33S", "quadrupole_coupling_size_MHz": 9.03, "highest_NQR_line_MHz": 4.53}, "S2": {"Vzz_1e21_V_per_m2": -5.47, "asymmetry": 0.49, "isotope": "33S", "quadrupole_coupling_size_MHz": 9.18, "highest_NQR_line_MHz": 4.77}}}, "ground_state": {"method": "r²SCAN+rVV10", "program": "dft", "energy_above_hull_meV_per_atom": 74, "magnetic_order": "none"}, "notes_on_the_results": {"notes": ["In 10²¹ V/m², Vzz comes out as −4.53 (asymmetry 0.96) at Pa. That isn't given as a value, since the f shell may be partly filled, and this calculation can't be relied on for which of its orbitals are filled.", "At Pb, S1 and S2, a coarser mesh of k-points may change the gradient by up to a quarter, or by 0.04 × 10²¹ V/m² where it is small.", "Where the asymmetry is near 1, Vzz's sign and axis say little.", "The remaining notes are on the crystal's structure and ground state.", "The ground state's Fermi level lies about 0.3 eV below a gap of about 1.5 eV, with 1 hole between them for every 11 atoms."]}, "run_times": {"this_property": ["r²SCAN+rVV10 single point with electric field gradients, 2 runs (11 atoms): 13 s (294 k-points) and 29 s (567 k-points) on 16 vCPUs."]}}